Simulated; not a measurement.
{"formula": "ZnBe2Te3", "space_group": "Cc", "property": "surface energy and band edges", "of": {"face": "(0 1 0)", "termination": "ZnBeTe, with Te at 0.12 Å beneath it as cut"}, "method": {"name": "r²SCAN on a slab, with HSE06 for the band edges that are marked so", "program": "our DFT code", "known_error": "In our tests on ten faces, ionisation energies were on average 0.4 eV off in HSE06 and 0.8 in r²SCAN, and up to 1.1 and 1.7 too low (MgO), and seven faces' affinities 0.3 and 0.4 eV off on average, and up to 0.9 and 1.2; the surface energy is untested."}, "notes": ["The band edges are the crystal's own, and leave out the face's states in the gap.", "The cut breaks 4.2 Be–Te (2.47 Å) and 4.2 Zn–Te (2.63 Å) bonds per nm², for the two new faces together.", "The slab is bare and stoichiometric. A learned potential (PET-OMat) chose its cut and starting positions, from which r²SCAN relaxed it, with its middle held. A reconstruction may have been missed.", "The remaining notes are on the crystal's structure and ground state.", "The gap in r²SCAN is typically 20 to 30% too narrow, by our tests.", "With spin–orbit coupling a gap in r²SCAN is usually too narrow, so it needn't be nearer the real one than the gap without."], "structure": {"cell": {"a": 7.108, "b": 12.336, "c": 7.1, "beta": 109.23}, "sites": [["Zn", "4a", 0, 0.0858, 0], ["Be", "4a", 0.0001, 0.4168, 0.0009], ["Be", "4a", 0.0013, 0.2538, 0.5014], ["Te", "4a", 0.1082, 0.4181, 0.3688], ["Te", "4a", 0.1328, 0.26, 0.8704], ["Te", "4a", 0.1368, 0.0931, 0.39]], "relaxed_in": "r²SCAN", "starting_structure": "a calculated one from the Alexandria database", "slab": {"atoms": 36, "thickness_A": 18.5, "surface_cell": {"a": 7.1, "b": 7.11, "gamma": 109.2}}}, "values": {"surface_energy_J_per_m2": 0.38, "ionisation_energy_eV": 5.39, "electron_affinity_eV": 3.0, "ionisation_energy_hse06_eV": 5.64, "electron_affinity_hse06_eV": 2.87, "gap_at_face_eV": 2.15, "empty_surface_states_below_conduction_bottom_eV": 0.24, "tensile_surface_stress_averaged_over_directions_N_per_m": 0.2, "outer_atoms_move_out_from_slab_middle_A": {"Zn": -0.5, "Be": -0.53, "Te": 0.12}}, "ground_state": {"method": "r²SCAN", "program": "our DFT code", "energy_above_hull_meV_per_atom": 10, "magnetic_order": "none"}, "repeats": [{"of": "a slab", "report": ["VASP repeated this slab, with its atoms where our DFT code left them. Its figures, with our DFT code's in brackets, are: surface energy 0.39 J/m² (0.38 J/m²); surface stress 0.2 N/m (0.2 N/m); ionisation energy 5.38 eV (5.39 eV); electron affinity 3.00 eV (3.00 eV); ionisation energy in HSE06 5.63 eV (5.64 eV); electron affinity in HSE06 2.87 eV (2.87 eV).", "Its runs were for 2 slabs together."]}], "notes_on_the_results": {"notes": ["The values leave out spin–orbit coupling, which takes the crystal's gap from 2.39 to 2.12 eV, and can move both band edges."]}, "run_times": {"this_property": ["The learned potential PET-OMat, first guess at the structure, which DFT may not use (12 atoms): 11 s on 4 vCPUs (AMD EPYC).", "The learned potential PET-OMat, screening and relaxations of candidate slabs, 3 runs (at most 128 atoms): from 73 s (1 face) to 5.5 min (14 faces) on 16 vCPUs (AMD EPYC), summing to 8.4 min.", "Our DFT code, r²SCAN relaxation in a fixed cell (24 atoms, 9 k-points, cell with vacuum, 4 steps): 94 s on 4 vCPUs (Intel Xeon Platinum 8375C).", "Our DFT code, r²SCAN relaxation in a fixed cell (60 atoms, 4 k-points, cell with vacuum, 4 steps): 45 s on 16 vCPUs (Intel Xeon).", "Our DFT code, r²SCAN relaxation in a fixed cell (60 atoms, 3 k-points, cell with vacuum, 4 steps): 5 s on one H100 GPU.", "Our DFT code, r²SCAN single point, 6 runs: from 15 s (12 atoms, 36 k-points) to 79 s (60 atoms, 3 k-points, cell with vacuum) on 4 vCPUs, summing to 4.5 min.", "Our DFT code, r²SCAN relaxation in a fixed cell, 3 runs (cell with vacuum): from 24 s (36 atoms, 9 k-points, 4 steps) to 67 s (96 atoms, 4 k-points, 5 steps) on 16 vCPUs, summing to 2.3 min.", "Our DFT code, r²SCAN single point, 7 runs (cell with vacuum): from 12 s (60 atoms, 2 k-points) to 75 s (96 atoms, 3 k-points) on 16 vCPUs, summing to 4.4 min.", "Our DFT code, r²SCAN single point (24 atoms, 4 k-points, cell with vacuum): 13 s on 4 vCPUs (AMD EPYC).", "Our DFT code, r²SCAN single point with band energies, 3 runs (cell with vacuum): from 27 s (36 atoms, 9 k-points, bands at 20 k-points) to 3.5 min (96 atoms, 3 k-points, bands at 11 k-points) on 16 vCPUs, summing to 6.8 min.", "Our DFT code, r²SCAN single point with band energies, 2 runs (12 atoms, bands at 1 k-point): 14 s (3×3×3 k-mesh) and 16 s (36 k-points) on 4 vCPUs (Intel Xeon).", "Our DFT code, HSE06 single point with band energies (12 atoms, 36 k-points, bands at 3 k-points): 23 s on 16 vCPUs (AMD EPYC).", "Our DFT code, HSE06 single point, 3 runs (cell with vacuum): from 18 s (24 atoms, 4 k-points) to 2.8 min (60 atoms, 2 k-points) on 16 vCPUs, summing to 4.2 min.", "Together these used 7.7 vCPU-hours and 5 s of an H100.", "These runs were for 3 cuts of its faces together."]}}